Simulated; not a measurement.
{"formula": "RbTl2ScF6", "space_group": "P2_1/c", "property": "orbital make-up of the electronic states", "method": {"name": "r²SCAN, with Löwdin's projections of the states", "program": "our DFT code", "known_error": "In our tests on 61 crystals, our DFT code and VASP agreed within 0.05 eV on a centre and 1 point on a share nine times in ten, but another choice of orbitals often changes a share by 10 to 60% of itself, and typically moves a centre by 0.1 eV, or by 0.3 for an early metal's d and 0.7 for a metal's p."}, "notes": ["Our DFT code projects the states on free atoms' orbitals, made orthogonal by Löwdin's method, and our own script averages over energy, so counts and shares are approximate.", "A shell's centre is the mean energy of the middle 80% of its filled states, over all its element's atoms, and its marks are the means around their 10% and 90% points. Its count includes its share of the bonds, so a formally empty shell has one too.", "What a shell has below the lowest energy that is counted, as in the 2s bands of N, O and F, is left out, so its count can be short.", "Energies are from the valence-band top, and states are counted down to −12 eV, or −17 for Rb 4p and Tl 6s. A shell may have gaps between its marks, so its centre is a mean and needn't be a level. Weight in a distant band can pull a mark far out, and the centre too.", "The shares of the highest filled and the lowest empty state are means over any states that are degenerate with them. Those within 0.3 eV can differ, since a flatter band nearby can outweigh that state.", "The rest of the states lies in shells that aren't named, such as most elements' outer s, or in no orbital, as between the atoms. Most metals' empty p shells aren't projected on, so their neighbours' counts and shares take in part of that weight.", "The d shell of Sc is wide enough to take in part of the neighbours' states, so its weight in the filled states can be too high.", "These states are calculated without spin–orbit coupling, which would split Rb 4p and Tl 6p.", "The remaining notes are on the crystal's structure and ground state.", "The gap of a halide in r²SCAN is typically 25 to 35% too narrow, by our tests.", "With spin–orbit coupling a gap in r²SCAN is usually too narrow, so it needn't be nearer the real one than the gap without."], "values": {"filled_shells": {"Rb 4p": {"electrons_per_atom": 5.9, "centre_eV": -7.89, "lower_mark_eV": -8.0, "upper_mark_eV": -7.5}, "Tl 6s": {"electrons_per_atom": 1.9, "centre_eV": -1.76, "lower_mark_eV": -3.9, "upper_mark_eV": -0.1}, "Tl 6p": {"electrons_per_atom": 0.4, "centre_eV": -2.44, "lower_mark_eV": -4.7, "upper_mark_eV": -0.9}, "Sc 3d": {"electrons_per_atom": 1.0, "centre_eV": -2.89, "lower_mark_eV": -3.8, "upper_mark_eV": -2.2}, "F 2p": {"electrons_per_atom": 5.6, "centre_eV": -2.18, "lower_mark_eV": -3.2, "upper_mark_eV": -1.2}}, "shares_within_0.3_eV_of_the_valence_band_top_percent": {"Tl 6s": 51, "F 2p": 44, "Tl 6p": 2, "Sc 3d": 1, "the rest": 1}, "shares_within_0.3_eV_of_the_conduction_band_bottom_percent": {"Tl 6p": 74, "F 2p": 3, "Sc 3d": 3, "Tl 6s": 1, "the rest": 19}, "shares_of_the_highest_filled_state_percent": {"Tl 6s": 53, "F 2p": 44, "Tl 6p": 2, "the rest": 1}, "shares_of_the_lowest_empty_state_percent": {"Tl 6p": 73, "Sc 3d": 3, "F 2p": 3, "the rest": 21}}, "structure": {"cell": {"a": 6.091, "b": 6.909, "c": 11.035, "beta": 123.63}, "sites": [["Rb", "2a", 0, 0, 0], ["Tl", "4e", 0.2229, 0.0411, 0.7335], ["Sc", "2d", 0.5, 0, 0.5], ["F", "4e", 0.2058, 0.152, 0.4909], ["F", "4e", 0.2546, 0.7307, 0.9272], ["F", "4e", 0.3637, 0.0742, 0.2922]], "relaxed_in": "r²SCAN", "starting_structure": "a calculated one from the Alexandria database"}, "ground_state": {"method": "r²SCAN", "program": "our DFT code", "energy_above_hull_meV_per_atom": 12, "magnetic_order": "none"}, "notes_on_the_results": {"notes": ["The highest energy at which Rb 4p holds most of the states is −7.81 eV, and the next band begins 3.70 eV above that."]}, "run_times": {"this_property": ["Our DFT code, r²SCAN single point with density of states (20 atoms, 48 k-points, 432-point k-mesh for the density of states): 63 s on 16 vCPUs (Intel Xeon)."]}}